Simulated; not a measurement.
{"formula": "HfS2", "space_group": "R-3m", "property": "point defect", "of": {"defect": "N on S's site"}, "method": {"name": "r²SCAN+rVV10 supercell at one k-point, searched from several starting structures in PBEsol, corrected for its size, and set against HSE06's band edges", "program": "VASP 6.6.1, with our DFT code for the band edges and the permittivity, and pydefect 0.10.1 for the correction", "known_error": "Twenty-four acceptors' levels were 0.26 eV from measured ones on average, and mostly too deep; formation energies were 0.5 eV off for Schottky and Frenkel pairs, nearly all in halides, and a like calculation of neutral oxygen vacancies was 0.8 eV off."}, "notes": ["Charges from +1 to −1 were calculated, in a supercell of 48 atoms whose images lie 10.3 Å apart. There, at one mean-value k-point, away from Γ, VASP relaxed eight defect structures with PBEsol, and then, with r²SCAN+rVV10, the best at each charge that the defect held. A relaxation stops, often at its first step in the second functional, once it is predicted to gain under 4 meV more in the first or 8 meV in the second, and that gain is counted. One that runs out of steps may have up to 50 meV left. The size correction (after Kumagai and Oba) uses a static permittivity of 5 to 36 by axis.", "N₂ is taken as no richer than at 1000 K and 1 bar, and all else is at 0 K.", "Only the nearest neighbours are listed, so longer bonds may be left out.", "The remaining notes are on the crystal's structure and ground state.", "The gap in r²SCAN+rVV10 is typically 20 to 30% too narrow, by our tests."], "caution": "The crystal's structure or ground state is in some doubt; see the notes after the results.", "structure": {"cell": {"a": 3.633, "c": 18.021}, "sites": [["Hf", "3a", 0, 0, 0], ["S", "6c", 0, 0, 0.2536]], "relaxed_in": "r²SCAN+rVV10", "starting_structure": "a calculated one from the Alexandria database"}, "values": {"host_band_gap_eV": 1.78, "stable_charges": [0, -1], "transition_levels": [{"charges": "0/-1", "above_valence_band_eV": 0.03, "below_conduction_band_eV": 1.75, "kind": "shallow acceptor"}], "formation_energy_with_fermi_level_at_valence_band_top_eV": {"+1": 2.21, "0": 2.0, "-1": 2.03}, "formation_energy_with_fermi_level_in_mid_gap_eV": 1.14, "growth_for_these_energies": {"favours_the_defect": "most", "chemical_potentials_from_elements_at_0_K_eV": {"N": -1.03, "S": -0.86}, "in_equilibrium_with": ["N₂ gas at 1000 K and 1 bar", "solid Hf₂N₂S (structure by analogy)"]}}, "ground_state": {"method": "r²SCAN+rVV10", "program": "our DFT code", "energy_above_hull_meV_per_atom": 7, "magnetic_order": "none"}, "notes_on_the_results": {"notes": ["Aligned by the mean electrostatic potential, HSE06's valence-band top lies 0.31 eV below r²SCAN+rVV10's, and its conduction-band bottom 0.19 eV above r²SCAN+rVV10's, whose gap is 1.28 eV with the supercell's settings. These values leave out spin–orbit coupling, which hardly changes the ground state's gap. Unless it is said below, a deep level stays put while those edges move, so its depth changes by that edge's shift.", "The level (0/−1) is shallow: no deeper state of its hole was found by a search that began in PBEsol, and a hydrogen-like model with a calculated band mass of 0.79 free-electron masses binds it by roughly 0.031 eV. No positive state was found to be stable in the gap (though the crossing (+1/−1) lies only 0.09 eV inside the valence band).", "At a charge of −1, it has 3 Hf at 2.04 Å, where S had 3 Hf at 2.54 Å, and lies 0.7 Å off the site.", "At a charge of +1 it or the atoms near it can rearrange, but the best such structure that was found misses being stable by 0.21 eV where it comes nearest: it has 1 S at 1.86 Å and 3 Hf at 2.11 to 2.42 Å, where S had 3 Hf at 2.54 Å, and lies 1.4 Å off the site.", "The remaining notes are on the crystal's structure and ground state.", "The crystal lies 7 meV per atom above another structure of this formula, in space group P-3m1."]}, "run_times": {"this_property": ["Our DFT code, r²SCAN single point, 2 runs (3 atoms): 3 s (196 k-points) and 4 s (500 k-points) on 4 vCPUs (AMD EPYC).", "Our DFT code, r²SCAN single point with band energies, 3 runs (3 atoms): from 5 s (196 k-points, bands at 16 k-points) to 6 s (196 k-points, bands at 99 k-points) on 4 vCPUs (AMD EPYC), summing to 16 s.", "Our DFT code, HSE06 single point with band energies (3 atoms, 256 k-points, bands at 3 k-points): 31 s on 16 vCPUs (AMD EPYC).", "Our DFT code, r²SCAN DFPT Γ-point phonons, permittivity and Born charges with their ground state (3 atoms, 242 k-points, further k-points of its own for the field's response): 21 s on 4 vCPUs (AMD EPYC).", "pydefect, finite-size charge corrections, 11 runs: 2 to 3 s each on 4 vCPUs, summing to 23 s.", "Its runs, timed or not, include those on the perfect crystal, and any on an element, but not those behind its hull of competing phases."]}}